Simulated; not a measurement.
{"formula": "Ba2MgAs2", "space_group": "P2_1/c", "property": "Bader charges", "method": {"name": "r²SCAN+rVV10, with Bader's analysis of the density", "program": "our DFT code", "known_error": "In our tests on over 100 crystals, our DFT code's and VASP's mean charges of an element differed by 0.01 e in the median, and by about 0.3 e at most, in perchlorates, where our DFT code's match a calculation with all the electrons."}, "notes": ["Sites are numbered by element in the order of the structure's list, and are given only where an element's atoms differ by 0.05 e or more.", "A Bader charge is not an oxidation state: in a salt it's usually smaller, and in an alloy it also counts how the atoms share the space.", "Our own script averages the atoms' charges, and gives any maximum of the density on a bond between two like atoms of a non-metal or metalloid to those atoms.", "The remaining notes are on the crystal's structure and ground state.", "The gap in r²SCAN+rVV10 is typically 20 to 30% too narrow, by our tests."], "values": {"mean_charges_e": {"Ba": 1.29, "Mg": 1.56, "As": -2.07}, "charges_of_unlike_sites_e": {"As1": -1.98, "As2": -2.17}, "mean_basin_volumes_Å3": {"Ba": 30.2, "Mg": 7.2, "As": 45.5}}, "structure": {"cell": {"a": 9.72, "b": 8.106, "c": 8.154, "beta": 98.88}, "sites": [["Ba", "4e", 0.0799, 0.2256, 0.029], ["Ba", "4e", 0.33, 0.6469, 0.9457], ["Mg", "4e", 0.3822, 0.0831, 0.8501], ["As", "4e", 0.1364, 0.5621, 0.2472], ["As", "4e", 0.4132, 0.1361, 0.1839]], "relaxed_in": "r²SCAN+rVV10", "starting_structure": "a calculated one from the Alexandria database"}, "ground_state": {"method": "r²SCAN+rVV10", "program": "our DFT code", "energy_above_hull_meV_per_atom": 0, "magnetic_order": "none"}, "run_times": {"this_property": ["Our DFT code, r²SCAN+rVV10 single point with Bader charges (20 atoms, 60 k-points): 17 s on 16 vCPUs (AMD EPYC)."]}}